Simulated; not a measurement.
{"title": "CH₃* + H* → CH₄(g), at neighbouring atoms of two dimers in one row (Ge–CH₃ and Sn–H) on Ge(001)-2×1", "sort": "recombinative desorption", "process": "epitaxy on Ge from the vapour, or its doping, pretreatment or contamination", "equation": "CH₃* + H* → CH₄(g)", "surface": "Ge(001)-2×1: rows of dimers, eight to a cell. It is clean but for the reacting site. The site is neighbouring atoms of two dimers in one row (Ge and Sn), of which the first bears CH₃ and the second H. In the equation, * marks a group on the surface.", "series": [{"series": "recombinative desorption, as the reaction changes (crystal: Ge; face: (001)-2×1; cover of the other sites: none; site: neighbouring atoms of two dimers in one row; site's atoms: Ge and Sn)", "what_changes": "the reaction", "here": "CH₃* + H* → CH₄(g), at neighbouring atoms of two dimers in one row (Ge–CH₃ and Sn–H)"}, {"series": "recombinative desorption, as the site's atoms change (reaction: CH₃* + H* → CH₄(g); crystal: Ge; face: (001)-2×1; cover of the other sites: none; site: neighbouring atoms of two dimers in one row)", "what_changes": "the site's atoms", "here": "at neighbouring atoms of two dimers in one row (Ge–CH₃ and Sn–H)"}, {"series": "recombinative desorption, as the site changes (reaction: CH₃* + H* → CH₄(g); crystal: Ge; face: (001)-2×1; cover of the other sites: none; site's atoms: Ge and Sn)", "what_changes": "the site", "here": "at neighbouring atoms of two dimers in one row (Ge–CH₃ and Sn–H)"}, {"series": "recombinative desorption, as the cover of the other sites changes (reaction: CH₃* + H* → CH₄(g); crystal: Ge; face: (001)-2×1; at neighbouring atoms of two dimers in one row (Ge–CH₃ and Sn–H))", "what_changes": "the cover of the other sites", "here": "none"}], "method": {"slab": "The slab has 7 atomic layers, and was built at the bulk's r²SCAN+rVV10 lattice constants. Its lowest two layers are held, as is the underside's ending of H. The top's reconstruction and cover were chosen, and weren't tested against others. For this record DFT relaxed all but the 64 held atoms of the slab's 149 (SnGe₁₁₁CH₃₆), in a periodic cell of 16.00 by 16.00 Å at 90° (2.56 nm²) that is 25 Å high.", "dft": "Plane-wave PAW DFT in our DFT code, with a cutoff of 510 eV (around which the plane waves fade out), the single k-point (0.25, 0.25), Gaussian smearing of 0.02 eV and a dipole correction. Each gas is one molecule in a box, at the same cutoff. Structures were converged on r²SCAN+rVV10's own forces, to 0.03 eV/Å unless a doubt says otherwise, by our optimiser, in which a learned potential only chooses the next point. Each energy is then a single point with a search for lower electronic states, magnetic ones included. The values in HSE06-D3(BJ), rev-vdW-DF2 and RPBE are such single points on r²SCAN+rVV10's structures, and not those methods' own minima or saddles. RPBE has no dispersion term, so can put a state that dispersion binds, as it does a large adsorbed molecule, far too high.", "search": "Paths were searched with the potential PET-MAD (PET-MAD-S 1.6, learned from r²SCAN without spin), with D3(BJ) added. From 1 choice of reacting atoms it relaxed 112 poses with the bonds half made, tried to climb from 17 of them to saddles, and drove the bonds from 10 other starts, and found 10 paths, repeats included. 2 of the lowest paths were then tried in DFT. The record gives one that runs downhill from the gas if there is one, and otherwise the lowest, preferring those without side reactions. Each saddle has a negative curvature in DFT, and was followed down on both sides. A lower path, or another reaction altogether, may exist.", "zero_point_terms": "They are harmonic, from the vibrations of 12 atoms at and around the reacting bonds, with all the others held. Each is for r²SCAN+rVV10's own states, and needn't suit a method whose value is between others."}, "known_errors": ["This sort of step missed our check against measurements. Against 6 measured barriers to the desorption of H₂ from Si, Ge and diamond, and of HCl and HBr from Ge, with zero-point terms added and the lowest of our mechanisms for each, r²SCAN+rVV10 was off by 0.33 eV on average (15% of their mean size), and too high in 4. On the same structures the error was 0.34 eV (15%) in HSE06-D3(BJ), 0.43 eV (19%) in rev-vdW-DF2, 0.49 eV (21%) in RPBE. Of 8 differences over 0.3 eV between those cases, r²SCAN+rVV10 had the right sign in 8, and was off by 0.63 eV (39%) on average. Most of the references rest on desorption peaks with an assumed prefactor, and are uncertain by about 15%. The largest misses, on diamond, are each for one mechanism. ", "In 94 random steps of this kind, a second search with two to four times the tries found a path more than 0.1 eV lower, or one with no barrier, in 6, where barriers averaged 1.0 eV. Six slower ones hadn't ended, and neither search can find a mechanism that wasn't among its routes.", "On our structures, mostly of non-metals, VASP's single points repeated 133 of r²SCAN+rVV10's barriers to 0.008 eV on average (1% of their mean size), and 159 reaction energies to 0.012 eV (1%). A finer k-mesh moved such values by under 0.01 eV on average (under 1%), and by 0.17 eV at most.", "Energies are electronic ones, extrapolated to no smearing, with no zero-point, thermal or entropy terms and no spin–orbit coupling. They hold for this slab and coverage, and the slab's size wasn't varied for this case."], "reacting_bonds": {"site_and_mechanism": "the two groups join and leave", "bonds_to_form": ["C146–H145"], "bonds_to_break": ["Ge11–C146", "Sn15–H145"]}, "outcome": "One saddle was found on the path.", "values": [{"quantity": "barrier", "definition": "The energy of the saddle less that of the surface before the step.", "eV": {"r²SCAN+rVV10": 2.42, "HSE06-D3(BJ)": 2.56, "rev-vdW-DF2": 2.1, "RPBE": 2.17}, "agreement": "The slab's 3 methods with dispersion span 0.46 eV, or 19% of r²SCAN+rVV10's value.", "zero_point_term_to_add_eV": {"r²SCAN+rVV10": -0.08}}, {"quantity": "reverse barrier", "definition": "The energy of the saddle less that of the path's end.", "eV": {"r²SCAN+rVV10": 2.08, "HSE06-D3(BJ)": 2.26, "rev-vdW-DF2": 2.1, "RPBE": 2.18}, "agreement": "The slab's 3 methods with dispersion span 0.18 eV, or 9% of r²SCAN+rVV10's value.", "zero_point_term_to_add_eV": {"r²SCAN+rVV10": -0.15}}, {"quantity": "reaction energy", "definition": "The energy of the products apart less that of the surface before the step. It's negative where the step releases energy. The surface after is the lowest of 3 relaxed forms.", "eV": {"r²SCAN+rVV10": 0.32, "HSE06-D3(BJ)": 0.27, "rev-vdW-DF2": -0.01, "RPBE": -0.34}, "agreement": "The slab's 3 methods with dispersion lie on both sides of zero, and span 0.33 eV, or 103% of r²SCAN+rVV10's value. RPBE, without dispersion, has the opposite sign to r²SCAN+rVV10.", "zero_point_term_to_add_eV": {"r²SCAN+rVV10": 0.04}}, {"quantity": "reaction energy before anything leaves", "definition": "The energy of the path's end less that of the surface before the step.", "eV": {"r²SCAN+rVV10": 0.34, "HSE06-D3(BJ)": 0.29, "rev-vdW-DF2": 0.0, "RPBE": 0.0}, "agreement": "The slab's 3 methods with dispersion span 0.34 eV, or 100% of r²SCAN+rVV10's value.", "zero_point_term_to_add_eV": {"r²SCAN+rVV10": 0.07}}, {"quantity": "desorption energy of what leaves", "definition": "The energy of the products apart less that of the path's end. It includes the surface's relaxation afterwards, and no barrier to it was searched for.", "eV": {"r²SCAN+rVV10": -0.02, "HSE06-D3(BJ)": -0.02, "rev-vdW-DF2": -0.01, "RPBE": -0.33}, "agreement": "The slab's 3 methods with dispersion agree on the sign, and span 0.01 eV.", "zero_point_term_to_add_eV": {"r²SCAN+rVV10": -0.02}}], "rate_constants": {"about": "log₁₀ of rates in s⁻¹ over one saddle at one site, by harmonic transition-state theory. Each takes its method's energies, and r²SCAN+rVV10's quantum vibrations of the atoms that the zero-point terms cover, with those under 50 cm⁻¹ raised to that. The spread is that of the methods with dispersion. It isn't the whole error, since tunnelling, other paths, anharmonic motion and the other atoms' entropy are left out. None is given where a barrier is too low for the theory, or from a molecule that the method binds by under 3kT. They haven't been checked against measurements, and aren't rates of growth or etching.", "tables": [{"of": "From the surface before the step over the saddle.", "rates": [{"celsius": 300, "log10_per_second": {"r²SCAN+rVV10": -7.6, "HSE06-D3(BJ)": -8.8, "rev-vdW-DF2": -4.8, "RPBE": -5.4}, "spread_in_decades": 4.0}, {"celsius": 400, "log10_per_second": {"r²SCAN+rVV10": -4.5, "HSE06-D3(BJ)": -5.5, "rev-vdW-DF2": -2.1, "RPBE": -2.7}, "spread_in_decades": 3.4}, {"celsius": 500, "log10_per_second": {"r²SCAN+rVV10": -2.2, "HSE06-D3(BJ)": -3.1, "rev-vdW-DF2": -0.1, "RPBE": -0.6}, "spread_in_decades": 3.0}]}]}, "states": {"about": "All of these are r²SCAN+rVV10's, unless a key names another method. An atom's number is its place in the cell, and a bonded neighbour is any atom within about 1.3 times the sum of the covalent radii, which at a saddle can be a mere contact. Energies count from the surface before the step, with any arriving gas far away. An imaginary wavenumber is from DFT's curvature along a direction that the optimiser's model gave, so its size is a lower limit. Stiff vibrations are the harmonic ones above 1300 cm⁻¹, of the atoms around the reacting bonds alone. Bader's charges are left out where their basins were doubtful, and on a slab with covalent bonds between like atoms, where their signs can mislead. Löwdin's are on another scale, and are too positive by the electrons that their orbitals miss, as their mean shows. A slab's gap and edges are those of the whole thin slab at its k-points, surface states and underside included, so they aren't the material's own. Those points omit Γ, so they can overstate even the slab's gap, and serve only to compare states. Where a molecule has no bound empty level, its LUMO is a state of its box. The dipole is the whole cell's, and is positive where its positive end is on top.", "in_order": [{"state": "the surface before the step", "is": "a minimum", "energy_eV": 0.0, "lengths_Å": {"C146–H145": 4.05, "Ge11–C146": 1.96, "Sn15–H145": 1.73}, "stiff_vibrations_per_cm": [1447, 1449, 1816, 3033, 3130, 3132], "bonded_neighbours_Å": {"Ge11": "C146 1.96, Ge23 2.44, Ge27 2.44, Ge12 2.51", "Sn15": "H145 1.73, Ge27 2.63, Ge31 2.63, Ge16 2.76", "H145": "Sn15 1.73", "C146": "H147 1.09, H149 1.09, H148 1.09, Ge11 1.96"}, "loewdin_charges_e": {"Ge11": 0.3, "Sn15": 0.3, "H145": -0.09, "C146": -0.67, "mean of all atoms": 0.03}, "gap_eV": {"r²SCAN+rVV10": 0.73, "HSE06-D3(BJ)": 1.07}, "band_edges_from_the_vacuum_eV": {"r²SCAN+rVV10": {"highest_filled": -5.06, "lowest_empty": -4.32}, "HSE06-D3(BJ)": {"highest_filled": -5.16, "lowest_empty": -4.08}}, "dipole_e_Å": 0.02}, {"state": "the path's start", "is": "a minimum", "energy_eV": 0.0, "lengths_Å": {"C146–H145": 4.05, "Ge11–C146": 1.96, "Sn15–H145": 1.73}}, {"state": "the saddle", "is": "a saddle", "energy_eV": 2.42, "lengths_Å": {"C146–H145": 1.44, "Ge11–C146": 2.25, "Sn15–H145": 2.09}, "angles_deg": {"Ge11–C146–H145": 77, "Sn15–H145–C146": 175}, "imaginary_wavenumber_per_cm": 1281, "stiff_vibrations_per_cm": [1335, 1424, 1475, 2857, 3045, 3130], "bonded_neighbours_Å": {"Ge11": "C146 2.25, Ge27 2.43, Ge23 2.49, Ge12 2.50", "Sn15": "H145 2.09, Ge27 2.62, Ge31 2.73, Ge16 2.81", "H145": "Sn15 2.09", "C146": "H149 1.09, H148 1.09, H147 1.11, Ge11 2.25"}, "loewdin_charges_e": {"Ge11": 0.23, "Sn15": 0.09, "H145": 0.12, "C146": -0.67, "mean of all atoms": 0.03}, "gap_eV": {"r²SCAN+rVV10": 0.59, "HSE06-D3(BJ)": 0.89}, "dipole_e_Å": 0.13}, {"state": "the path's end", "is": "a minimum", "energy_eV": 0.34, "lengths_Å": {"C146–H145": 1.09, "Ge11–C146": 3.94, "Sn15–H145": 3.8}, "bonded_neighbours_Å": {"Ge11": "Ge23 2.42, Ge27 2.44, Ge12 2.50", "Sn15": "Ge27 2.71, Ge31 2.72, Ge16 2.73", "H145": "C146 1.09", "C146": "H148 1.09, H145 1.09, H147 1.09, H149 1.09"}, "loewdin_charges_e": {"Ge11": 0.21, "Sn15": 0.09, "H145": 0.19, "C146": -0.64, "mean of all atoms": 0.03}, "gap_eV": {"r²SCAN+rVV10": 0.7, "HSE06-D3(BJ)": 1.04}, "dipole_e_Å": -0.06}, {"state": "the surface after the step", "is": "a minimum", "bonded_neighbours_Å": {"Ge11": "Ge23 2.43, Ge27 2.43, Ge12 2.53", "Sn15": "Ge31 2.72, Ge27 2.72, Ge16 2.75"}, "loewdin_charges_e": {"Ge11": 0.2, "Sn15": 0.09, "mean of all atoms": 0.03}, "gap_eV": {"r²SCAN+rVV10": 0.74, "HSE06-D3(BJ)": 1.08}, "band_edges_from_the_vacuum_eV": {"r²SCAN+rVV10": {"highest_filled": -5.12, "lowest_empty": -4.38}, "HSE06-D3(BJ)": {"highest_filled": -5.21, "lowest_empty": -4.13}}, "dipole_e_Å": -0.07}, {"state": "the leaving gas", "is": "a molecule of CH₄", "lengths_Å": {"C146–H145": 1.09}, "bonded_neighbours_Å": {"H145": "C146 1.09", "C146": "H149 1.09, H145 1.09, H148 1.09, H147 1.09"}, "loewdin_charges_e": {"H145": 0.21, "C146": -0.65, "mean of all atoms": 0.04}, "homo_lumo_gap_eV": {"r²SCAN+rVV10": 9.73, "HSE06-D3(BJ)": 10.18}}]}, "structures": {"about": "Positions in Å of the reacting groups and the atoms that hold them, with the vacuum along +z. The slab is periodic in its plane, so two bonded atoms may be printed a cell apart. The minima and saddles are r²SCAN+rVV10's.", "the path's start": "Ge11 8.72 7.97 15.30; Ge12 11.19 8.02 14.90; Sn15 8.83 12.03 15.56; Ge16 11.57 12.01 15.83; Ge23 8.05 5.98 14.05; Ge27 8.06 9.99 14.10; Ge31 8.09 14.12 14.15; H145 8.02 11.97 17.09; C146 8.25 7.93 17.21; H147 8.66 7.03 17.67; H148 8.67 8.81 17.70; H149 7.17 7.94 17.31", "the saddle": "Ge11 8.71 8.23 15.13; Ge12 11.20 8.09 14.90; Sn15 8.79 11.83 15.77; Ge16 11.59 12.01 15.81; Ge23 8.02 6.04 14.16; Ge27 8.08 10.19 13.85; Ge31 8.09 14.01 14.28; H145 8.39 10.01 16.69; C146 8.22 8.70 17.27; H147 8.25 7.59 17.30; H148 8.92 8.98 18.05; H149 7.19 8.94 17.54", "the path's end": "Ge11 9.08 8.01 14.89; Ge12 11.44 7.95 15.72; Sn15 8.48 12.03 15.99; Ge16 11.02 11.94 15.00; Ge23 8.05 5.97 14.09; Ge27 8.07 10.09 14.14; Ge31 8.11 14.02 14.19; H145 6.02 9.19 16.53; C146 5.86 8.30 17.15; H147 5.97 7.41 16.53; H148 6.60 8.28 17.95; H149 4.86 8.33 17.58"}, "run_times": ["relaxations with the learned potential PET-MAD and D3(BJ) (149 atoms): 59 s on 8 vCPUs (AMD EPYC).", "r²SCAN+rVV10 relaxation in our DFT code, with the learned potential PET-MAD choosing the steps, 9 runs (144 to 151 atoms): 137 to 634 s each on 16 vCPUs (AMD EPYC, Intel Xeon).", "r²SCAN+rVV10 single point in our DFT code, with a search for lower electronic states, 11 runs (144 to 149 atoms): 248 to 2,361 s each on 16 vCPUs (AMD EPYC, Intel Xeon).", "search for the step's paths with the learned potential PET-MAD and D3(BJ) (149 atoms): 3,338 s on 16 vCPUs (AMD EPYC).", "r²SCAN+rVV10 search for saddles and their ends in our DFT code, with the learned potential PET-MAD choosing the steps (149 atoms): 11,760 s on 16 vCPUs (Intel Xeon).", "r²SCAN+rVV10 relaxation of a molecule in our DFT code, with the learned potential PET-MAD choosing the steps (5 atoms): 16 s on 8 vCPUs (AMD EPYC).", "r²SCAN+rVV10 single point of a molecule in our DFT code, with a search for lower electronic states (5 atoms): 15 s on 8 vCPUs (AMD EPYC).", "rev-vdW-DF2 single point of a molecule in our DFT code, with a search for lower electronic states (5 atoms): 16 s on 8 vCPUs (AMD EPYC).", "RPBE single point of a molecule in our DFT code, with a search for lower electronic states (5 atoms): 10 s on 8 vCPUs (AMD EPYC).", "HSE06-D3(BJ) single point of a molecule in our DFT code, with a search for lower electronic states (5 atoms): 18 s on 8 vCPUs (AMD EPYC).", "rev-vdW-DF2 single point in our DFT code, with a search for lower electronic states (149 atoms): 157 s on 16 vCPUs (AMD EPYC).", "RPBE single point in our DFT code, with a search for lower electronic states (149 atoms): 149 s on 16 vCPUs (AMD EPYC).", "HSE06-D3(BJ) single point in our DFT code, with a search for lower electronic states (149 atoms): 43 s on one H100.", "rev-vdW-DF2 single points on 3 structures in our DFT code, with a search for lower electronic states (149 atoms): 1,084 s on 16 vCPUs (Intel Xeon).", "RPBE single points on 3 structures in our DFT code, with a search for lower electronic states (149 atoms): 1,550 s on 16 vCPUs (Intel Xeon).", "HSE06-D3(BJ) single points on 3 structures in our DFT code, with a search for lower electronic states (149 atoms): 123 s on one H100.", "r²SCAN+rVV10 force constants by finite differences in our DFT code, 4 runs (144 to 149 atoms): 1,891 to 5,206 s each on 16 vCPUs (AMD EPYC, Intel Xeon).", "r²SCAN+rVV10 force constants by finite differences in our DFT code (5 atoms): 82 s on 8 vCPUs (AMD EPYC)."]}